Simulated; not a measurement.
{"formula": "MgCdTe2", "space_group": "R3m", "property": "piezoelectric response", "method": {"name": "r²SCAN+rVV10, from the Berry phases and stresses of strained cells, the Born charges and the vibrations at Γ, at 0 K, with the response to a field in r²SCAN", "program": "dft", "known_error": "In our tests of r²SCAN on three crystals like wurtzite, d₃₃ was 2 to 20% from the measured one, and a soft crystal's coefficients, or those whose electrons' and atoms' parts largely cancel, can be much further off."}, "notes": ["The coefficients are the independent ones of one domain, in Voigt's notation, with x along a and y in the plane of a and b. e is for a held strain, and d for a free crystal.", "The values leave out spin–orbit coupling.", "The remaining notes are on the crystal's structure and ground state.", "The gap in r²SCAN+rVV10 is typically 20 to 30% too narrow, by our tests.", "With spin–orbit coupling a gap in r²SCAN+rVV10 is usually too narrow, so it needn't be nearer the real one than the gap without."], "caution": "Some of these results are doubtful; see the notes after them.", "structure": {"cell": {"a": 4.585, "c": 22.402}, "sites": [["Mg", "3a", 0, 0, 0], ["Cd", "3a", 0, 0, 0.4986], ["Te", "3a", 0, 0, 0.3725], ["Te", "3a", 0, 0, 0.8756]], "relaxed_in": "r²SCAN+rVV10", "starting_structure": "a calculated one from the Alexandria database"}, "values": {"largest_longitudinal_e_C_per_m2": 0.16, "largest_longitudinal_d_pC_per_N": 4.2, "largest_shear_d_pC_per_N": 6.9, "size_of_hydrostatic_d_pC_per_N": 0.2, "largest_longitudinal_g_mV_m_per_N": 55.4, "largest_thickness_coupling_k2_percent": 0.5, "largest_shear_thickness_coupling_k2_percent": 1.2, "largest_clamped_film_e31f_C_per_m2": 0.14, "largest_harvesting_figure_GPa": 0.3, "e_C_per_m2": {"e15": 0.06, "e22": 0.1, "e31": 0.07, "e33": -0.16}, "d_pC_per_N": {"d15": 2.3, "d22": 2.9, "d31": 2.0, "d33": -4.2}, "elastic_constants_GPa": {"C11": 62.5, "C12": 32.0, "C13": 27.8, "C33": 64.7, "C44": 11.4, "C14": -5.2}}, "ground_state": {"method": "r²SCAN+rVV10", "program": "dft", "energy_above_hull_meV_per_atom": 2, "magnetic_order": "none"}, "notes_on_the_results": {"notes": ["The longitudinal e is largest in size along c, at −0.16 C/m². Of that, +0.58 comes from the electrons with the atoms held, and −0.74 from the atoms' shifts, to which the vibration at 142 cm⁻¹ (50% Te and 50% Cd, by kinetic energy) gives −0.41.", "A plate's most nearly longitudinal thickness vibration has a coupling k² of up to 0.5%, with the plate's normal along c. Along it, the static permittivity with the cell held is 8.6, and the stiffness against stretching is 65 GPa. A shear thickness vibration's k² is up to 1.2%, with the normal along (x, y, z) = (0.00, 0.59, 0.81).", "In a film that its substrate holds in the plane, the transverse coefficient e₃₁,f, which is the charge on its faces for a stretch in the plane, is up to 0.14 C/m² in size, with the film's normal along c. The harvesting figure e₃₁,f²/ε is up to 0.3 GPa, with the normal along c, where the film's relative permittivity is 8.6.", "In size, the largest longitudinal d is 4.2 pC/N, along c. The largest voltage coefficient g of a plate with electrodes on its faces, which is d over the free crystal's permittivity, both along its normal, is 55.4 mV m/N, along c. The largest shear coefficient of any cut is 6.9 pC/N in size, with the field along (x, y, z) = (0.00, 0.61, 0.80), and the shear in a plane that contains the field. The hydrostatic coefficient, which is the polarisation that an equal pressure on all sides gives, is 0.2 pC/N in size. For a field along the polar axis, in whichever sense gives the larger result, the least of the three principal strain coefficients is −2.0 pC/N.", "The electrons' and the atoms' parts largely cancel, so e and the figures that follow from it are rough."]}, "run_times": {"this_property": ["r²SCAN+rVV10 finite-difference Γ-point phonons with their ground state (4 atoms, 108 k-points): 57 s on 16 vCPUs (AMD EPYC).", "r²SCAN DFPT permittivity and Born charges with their ground state (4 atoms, 108 k-points, 600-point k-mesh for the field's response in a reduced basis): 6.3 min on 4 vCPUs (AMD EPYC).", "r²SCAN+rVV10 single point with Berry-phase polarisation, 5 runs (4 atoms, 7×7×7 k-mesh): 26 to 43 s each on 4 vCPUs (AMD EPYC), summing to 3.2 min.", "Together these used 53 vCPU-minutes."]}}